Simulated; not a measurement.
{"formula": "Li2YbGeOS3", "space_group": "Cm", "property": "relaxed structure and formation energy", "method": {"name": "r²SCAN", "program": "our DFT code", "known_error": "On compounds other than oxides and halides in our tests, it missed measured formation enthalpies by 0.06 eV per atom and volumes by 1.6% on average. Its competing phases and elements may have used any of our builds. Put on one zero, their energies agreed within 0.13 meV per atom in nine of ten, but about one magnetic run in fifty ended in another state."}, "notes": ["A learned potential took the relaxation's first steps, and DFT finished it. No distortion of lower symmetry was looked for, except any that an order of spins or orbitals brings, so the crystal may be unstable against one.", "The values with spin–orbit coupling rest on a further run, with no atom moved. All the others leave it out. In our tests on six compounds, our DFT code and VASP differed by 0.01 eV per atom on average in the coupling's effect on the formation energy.", "The hull is built from a list of measured and predicted phases of these elements, in the same method. Most of those were relaxed by a learned potential and then loosely by DFT, which in a few left the potential's cell as it was.", "A label such as S1 counts that element's sites, in the structure's order.", "Our list of phases has no other structure of this formula, so none was compared.", "r²SCAN binds trivalent Yb too weakly, by about 0.6 eV for each Yb atom beyond its usual error, and divalent YbCl₂ by 0.4, in our tests against measurement.", "Its two gaps alone don't show whether spin–orbit coupling has inverted the bands.", "With spin–orbit coupling a gap in r²SCAN is usually too narrow, unless the bands are inverted, so it needn't be nearer the real one than the gap without."], "caution": "Some of these results are doubtful; see the notes after them.", "values": {"formation_energy_eV_per_atom": -1.59, "energy_above_hull_meV_per_atom": 104, "cohesive_energy_eV_per_atom": 4.19, "band_gap_eV": 0.51, "gap_is_direct": false, "least_direct_gap_eV": 0.54, "density_g_per_cm3": 4.39, "volume_Å3_per_atom": 17.6, "magnetic_order": "none", "formation_energy_with_spin_orbit_eV_per_atom": -1.579, "band_gap_with_spin_orbit_eV": 0.19, "least_direct_gap_with_spin_orbit_eV": 0.21, "dimensions_of_bonding": 3, "is_polar": true, "nearest_neighbours_Å": {"Ge–O": 1.78, "Li–O": 1.99, "Ge–S": 2.21, "Yb–O": 2.33}, "neighbours": {"Li": "1 O at 1.99 Å and 3 S (1 at 2.37, 1 at 2.39 and 1 at 2.59 Å) [LiOS₃, with angles of 83 to 148°]", "Yb": "1 O at 2.33 Å, 6 S at 2.86 to 3.15 Å and 2 Li at 3.15 Å", "Ge": "1 O at 1.78 Å and 3 S (2 at 2.21 and 1 at 2.23 Å) [GeOS₃ tetrahedron, angles 106 to 118°]", "O": "1 Ge at 1.78 Å, 2 Li at 1.99 Å and 1 Yb at 2.33 Å", "S1": "1 Ge at 2.23 Å, 2 Li at 2.59 Å and 2 Yb at 2.96 and 3.00 Å", "S2": "1 Ge at 2.21 Å, 2 Li at 2.37 and 2.39 Å and 2 Yb at 2.86 and 3.15 Å"}, "shortest_distances_of_other_pairs_Å": {"Li–Ge": 2.98, "Yb–Ge": 3.71, "Li–Li": 3.71}, "lowest_mixture_of_other_formulas": [{"formula": "Li4GeS4", "space_group": "Pnma", "share_of_atoms": 0.335, "formation_energy_eV_per_atom": -1.211, "structure_is_from": "the Materials Project"}, {"formula": "LiYb3S4", "space_group": "C2/m", "share_of_atoms": 0.238, "formation_energy_eV_per_atom": -2.281, "structure_is_by_analogy": true}, {"formula": "Li2GeS3", "space_group": "Cmc2_1", "share_of_atoms": 0.214, "formation_energy_eV_per_atom": -1.029, "structure_is_by_analogy": true}, {"formula": "Yb2Ge2O7", "space_group": "Fd-3m", "share_of_atoms": 0.196, "formation_energy_eV_per_atom": -2.673, "structure_is_from": "the Materials Project"}, {"formula": "Ge", "share_of_atoms": 0.016}], "energy_above_that_mixture_meV_per_atom": 104}, "structure": {"cell": {"a": 7.786, "b": 8.663, "c": 5.459, "beta": 130.12}, "sites": [["Li", "4b", 0, 0.2143, 0], ["Yb", "2a", 0.4239, 0, 0.4516], ["Ge", "2a", 0.9903, 0, 0.5644], ["O", "2a", 0.0652, 0, 0.9492], ["S", "2a", 0.6255, 0, 0.1333], ["S", "4b", 0.1337, 0.2115, 0.5314]], "relaxed_in": "r²SCAN", "before_relaxation": {"source": "a calculated one from the Open Quantum Materials Database", "space_group": "Cm", "cell": {"a": 7.68, "b": 8.726, "c": 5.471, "beta": 129.95}, "sites": [["Li", "4b", 0, 0.2186, 0], ["Yb", "2a", 0.4106, 0, 0.4465], ["Ge", "2a", 0.986, 0, 0.5649], ["O", "2a", 0.0629, 0, 0.9523], ["S", "2a", 0.6165, 0, 0.1351], ["S", "4b", 0.1291, 0.2117, 0.5285]]}}, "notes_on_the_results": {"notes": ["With a gap as narrow as this crystal's, r²SCAN can put the wrong valley lowest, as it does in Ge.", "Through its 1 O and 3 S, Li shares edges with 3 Yb, and corners with 4 Li (Li–O/S–Li 126 to 146°), 1 Yb and 4 Ge. Through its 1 O and 6 S, Yb shares edges with 6 Li and 1 Ge, and corners with 2 Li, 6 Yb and 5 Ge. Through its 1 O and 3 S, Ge shares an edge with 1 Yb, and corners with 8 Li and 5 Yb.", "The formation energy is relative to bcc Li, fcc Yb, diamond Ge, O₂ molecules and orthorhombic S₈.", "No moments survive from a start with parallel spins.", "The band gap is indirect, from the zone-boundary point k = (0, 0, 0.5) to the zone-boundary point k = (1, 0, −0.5). The least direct gap lies at the zone-boundary point k = (1, 0, −0.5). r²SCAN puts ytterbium's filled 4f states too high, so the real gap may be much wider than r²SCAN's. Here k is in the reciprocal axes of the conventional cell."]}, "run_times": {"relaxation_and_ground_state": ["The learned potential PET-MAD, first guess at the structure, which DFT may not use (8 atoms): 13 s on 4 vCPUs (Intel Xeon).", "Our DFT code, r²SCAN single point, 3 runs (8 atoms): from 12 s (80 k-points) to 26 s (288 k-points) on 4 vCPUs (Intel Xeon), summing to 57 s.", "Our DFT code, r²SCAN relaxation (8 atoms, 128 k-points, 7 steps): 10 s on 16 vCPUs (Intel Xeon).", "Our DFT code, r²SCAN single point with band energies (8 atoms, 160 k-points, bands at 259 k-points): 14 s on 16 vCPUs (Intel Xeon).", "Our DFT code, r²SCAN single point with band energies, 2 runs (8 atoms, 160 k-points): 20 s (bands at 15 k-points) and 34 s (bands at 68 k-points) on 4 vCPUs (Intel Xeon).", "Our DFT code, r²SCAN+SOC single point with band energies, 2 runs (8 atoms, 80 k-points): 9 s (bands at 12 k-points) and 12 s (with a search for the band edges over many further k-points) on 16 vCPUs (Intel Xeon).", "Together these used 20 vCPU-minutes."]}}